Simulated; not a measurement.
{"formula": "YZrRuIr", "space_group": "F-43m", "property": "Mössbauer parameters", "of": {"nucleus": "99Ru"}, "method": {"name": "r²SCAN", "program": "dft", "known_error": "In our tests its isomer shifts missed 11 measured ones by 0.06 mm/s on average, of a range of 1.9."}, "notes": ["The parameters are for atoms at rest. Velocities are for the γ ray of 89.4 keV.", "The isomer shift is against Ru metal, from the density at the nucleus by a straight line that is fitted to the measured shifts of 11 sites. Four of those are complex ions, which we calculated in salts of our own choice.", "The values leave out spin–orbit coupling."], "values": {"sites": {"Ru": {"isomer_shift_mm_per_s": -0.2, "quadrupole_coupling_mm_per_s": 0}}}, "structure": {"cell": {"a": 6.669}, "sites": [["Y", "4a", 0, 0, 0], ["Zr", "4b", 0.5, 0.5, 0.5], ["Ru", "4c", 0.25, 0.25, 0.25], ["Ir", "4d", 0.75, 0.75, 0.75]], "relaxed_in": "r²SCAN", "starting_structure": "a calculated one from the Alexandria database"}, "ground_state": {"method": "r²SCAN", "program": "dft", "energy_above_hull_meV_per_atom": 77, "magnetic_order": "none"}, "notes_on_the_results": {"notes": ["By Löwdin's projections, Ru's d orbitals hold 7.51 electrons. These counts move charge from anions to cations, so they compare only between sites with like neighbours, and to about 0.03 electron."]}, "run_times": {"this_property": ["r²SCAN single point with electric field gradients, 2 runs (4 atoms): 22 s (17×17×17 k-mesh) and 43 s (24×24×24 k-mesh) on 4 vCPUs (Intel Xeon).", "r²SCAN single point (4 atoms, 14×14×14 k-mesh): 23 s on 4 vCPUs (Intel Xeon).", "Together these used 5.9 vCPU-minutes."]}}